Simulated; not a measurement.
{"formula": "Ba2Pt6GeB", "space_group": "R-3m", "property": "optical response and colour of a metal", "method": {"name": "r²SCAN", "program": "dft", "known_error": "In our tests on 21 metals, its reflectance near 633 nm missed the measured one by 4 percentage points in the median, but by 19 to 28 in copper, TiN and AuAl₂, and in an earlier test by 38 in VN."}, "notes": ["The spectrum is that of independent particles, without local fields or spin–orbit coupling. The free electrons' damping isn't calculated, but taken as 0.1 eV. The transitions between bands are smeared by 0.1 eV, and their lifetimes, which would smooth peaks and dips, are left out.", "A reflectance is a flat surface's at normal incidence, and the colour is that of its mirror reflection in daylight. They and ε are means over polarisations. The film is free-standing and has that mean ε, and the sunlight is AM1.5G. The sphere is far smaller than the wavelength, and a value for a range is a mean over photon energy.", "The lowest plasmon is taken as the first energy at which ε₁ rises through zero with an ε₂ under 2, or under 5 if that zero is sharp. The strongest peak of energy loss can lie far higher. Over 8 eV ε₁ often grazes zero, so the plasmon can be many eV wide, and another zero could have counted. Its energy hasn't been tested against measurement."], "values": {"unscreened_plasma_energy_of_free_electrons_eV": 3.1, "least_unscreened_plasma_energy_over_polarisations_eV": 1.67, "polarisation_of_plasmon_and_onset": "across c", "lowest_plasmon_eV": 12.41, "interband_onset_eV": null, "reflectance_percent": {"450 nm": 51, "550 nm": 53, "633 nm": 54, "650 nm": 54}, "permittivity_at_633_nm": {"ε1": 0.94, "ε2": 17}, "interband_ε2": {"0.5 eV": 68, "0.75 eV": 38, "1 eV": 33, "1.25 eV": 32, "1.5 eV": 25, "2 eV": 17, "3 eV": 10, "5 eV": 5.7}, "colour_CIELAB": {"L*": 78, "a*": 0, "b*": 3, "C*": 3}, "sunlight_absorbed_by_an_opaque_piece_percent": 43, "daylight_through_a_10_nm_film_percent": 26, "width_of_hyperbolic_range_eV": 0.0, "absorption_of_a_small_sphere_in_water_um2_per_um3": {"400 to 700 nm": 19, "700 to 1350 nm": 5.0}, "mean_interband_ε2_from_800_to_2500_nm": 37}, "structure": {"cell": {"a": 6.068, "c": 18.249}, "sites": [["Ba", "6c", 0, 0, 0.2856], ["Pt", "18h", 0.1513, 0.8487, 0.1104], ["Ge", "3a", 0, 0, 0], ["B", "3b", 0, 0, 0.5]], "relaxed_in": "r²SCAN", "starting_structure": "a calculated one from the Alexandria database"}, "ground_state": {"method": "r²SCAN", "program": "dft", "energy_above_hull_meV_per_atom": 23, "magnetic_order": "none"}, "notes_on_the_results": {"notes": ["The free electrons' plasma energy is 3.10 eV (3.6 across c and 1.7 along c). The plasmon is given for light polarised across c, where the crystal conducts best. That polarisation's ε₁ first rises through zero at 0.38 eV, but with an ε₂ of 95 that is too damped to count as a plasmon. The lowest zero that is sharp, or has little loss, is the plasmon at 12.41 eV.", "Up to 8 eV, the mean ε₂ of the transitions between bands has a local peak of 69 at 0.5 eV. For light polarised across c, the ε₂ of the transitions between bands is already over 1 at 0.3 eV, the lowest energy that is looked at, so no onset is given. A clear window, in which it stays under 1 just above the plasmon, is looked for only where the plasmon lies under 5 eV.", "At 633 nm, by axis, ε is −4.4 + 16i across c and 12 + 19i along c. Depending on the polarisation, it reflects 56% across c and 48% along c, a contrast of 8 points.", "The absorption of a small sphere of it in water has no strong, clear peak between 0.5 and 5 eV, but rises to 64 μm² per μm³ by 5 eV. The sphere's plasmon needs ε₁ near −3.5 and a small ε₂.", "From 0.46 eV to 2.53 eV, ε₁ is negative for one polarisation and positive for another, and that is the widest of several such stretches. But to count as hyperbolic it has to be larger in size than ε₂ in both, and no such range is 0.05 eV wide. Within that stretch it comes nearest at 1.64 eV, where ε is −9.0 + 20i across c and 8.3 + 18i along c."]}, "run_times": {"this_property": ["r²SCAN single point with independent-particle optics (10 atoms, 7×7×7 k-mesh, 170 bands, k·p interpolation between the k-points): 2.0 min on 4 vCPUs (AMD EPYC)."]}}